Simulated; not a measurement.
{"formula": "WMnCo2", "space_group": "Fm-3m", "property": "relaxed structure and formation energy", "method": {"name": "r²SCAN", "program": "dft", "known_error": "On magnetic metals in our tests, it missed measured formation enthalpies by 0.08 eV per atom and volumes by 2% on average. Its competing phases and elements may have used any of our builds. Put on one zero, their energies agreed within 0.13 meV per atom in nine of ten, but about one magnetic run in fifty ended in another state."}, "notes": ["A learned potential took the relaxation's first steps, and DFT finished it. No distortion of lower symmetry was looked for, except any that an order of spins or orbitals brings, so the crystal may be unstable against one.", "The values with spin–orbit coupling rest on a further run, with no atom moved and the spins started along c. All the others leave it out.", "The hull is built from a list of measured and predicted phases of these elements, in the same method. Most of those were relaxed by a learned potential and then loosely by DFT, which in a few left the potential's cell as it was.", "In our tests the cohesive energies of 22 transition metals missed by 0.4 eV per atom on average, and a compound carries its elements' errors in proportion.", "The states at the Fermi level are averaged over about 0.1 eV.", "The formation energy is relative to bcc W, antiferromagnetic δ-Mn (lower in r²SCAN than its usual form) and ferromagnetic fcc Co (lower in r²SCAN than its usual form).", "Our list of phases has no other structure of this formula, so none was compared.", "r²SCAN puts the magnetic metals Cr, Fe and Co too low in energy beside many of their compounds, so one that has been made can seem unstable, most of all where that element is among its competing phases. In our tests, the formation energies of CoSb, Co₂P, Zr₂Co, HfCo₂, FeGe, FeSi and Cr₃Si lay about 0.1 to 0.2 eV per atom above measured ones, but those of Pt's alloys with Cr or Fe (CrPt₃, FePt, FePt₃ and Fe₃Pt) lay about as far below.", "r²SCAN can give a metal moments that are too large, or that the real one lacks, and can choose the wrong order."], "caution": "Some of these results are doubtful; see the notes after them.", "structure": {"cell": {"a": 5.874}, "sites": [["W", "4a", 0, 0, 0], ["Mn", "4b", 0.5, 0.5, 0.5], ["Co", "8c", 0.25, 0.25, 0.25]], "relaxed_in": "r²SCAN", "before_relaxation": {"source": "a calculated one from the Alexandria database", "space_group": "I4/mmm", "cell": {"a": 3.614, "c": 7.282}, "sites": [["W", "2a", 0, 0, 0], ["Mn", "2b", 0, 0, 0.5], ["Co", "4d", 0, 0.5, 0.25]]}}, "values": {"formation_energy_eV_per_atom": -0.071, "energy_above_hull_meV_per_atom": 42, "cohesive_energy_eV_per_atom": 5.23, "band_gap_eV": 0.0, "states_at_fermi_level_per_eV_per_atom": 0.27, "unenhanced_sommerfeld_coefficient_mJ_per_K2_per_mol_of_atoms": 0.63, "density_g_per_cm3": 11.69, "volume_Å3_per_atom": 12.67, "magnetic_order": "ferromagnetic", "kind_of_order_is_decided_in_this_method": true, "net_moment_μB_per_formula_unit": 6.69, "formation_energy_with_spin_orbit_eV_per_atom": -0.062, "band_gap_with_spin_orbit_eV": 0.0, "states_at_fermi_level_with_spin_orbit_per_eV_per_atom": 0.27, "dimensions_of_bonding": 3, "is_polar": false, "nearest_neighbours_Å": {"Mn–Co": 2.54, "W–Co": 2.54}, "neighbours": {"W": "8 Co at 2.54 Å and 6 Mn at 2.94 Å", "Mn": "8 Co at 2.54 Å and 6 W at 2.94 Å", "Co": "4 W at 2.54 Å, 4 Mn at 2.54 Å and 6 Co at 2.94 Å"}, "lowest_mixture_of_other_formulas": [{"formula": "MnCo2", "space_group": "Cmmm", "share_of_atoms": 0.75, "formation_energy_eV_per_atom": -0.151, "structure_is_from": "our own calculations"}, {"formula": "W", "share_of_atoms": 0.25}], "energy_above_that_mixture_meV_per_atom": 42}, "notes_on_the_results": {"notes": ["The crystal's relaxation moved far from the starting structure.", "The crystal's relaxation began in space group I4/mmm with 4 atoms in the primitive cell, and ended within 0.03 Å of the higher symmetry of space group Fm-3m.", "Its electrons could fill whole bands, but these overlap the next by at least 1.02 eV."]}, "run_times": {"relaxation_and_ground_state": ["The learned potential PET-OMat, first guess at the structure, which DFT may not use (4 atoms): 10 s on 4 vCPUs (AMD EPYC).", "r²SCAN single point, 3 runs (4 atoms, spin-polarised): from 6 s (200 k-points) to 10 s (1,024 k-points, light settings) on 4 vCPUs (AMD EPYC), summing to 25 s.", "r²SCAN relaxation, 2 runs (4 atoms, spin-polarised): 8 s (9×9×9 k-mesh, 5 steps) and 13 s (864 k-points, 9 steps) on 4 vCPUs (AMD EPYC).", "r²SCAN relaxation, 5 runs (spin-polarised): from 6 s (4 atoms, 16×16×16 k-mesh, 2 steps) to 32 s (8 atoms, 405 k-points, 8 steps) on 16 vCPUs, summing to 79 s.", "r²SCAN single point, 9 runs (spin-polarised, light settings): from 3 s (4 atoms, 1,024 k-points) to 13 s (8 atoms, 486 k-points) on 4 vCPUs (AMD EPYC), summing to 64 s.", "r²SCAN single point, 4 runs (spin-polarised): from 8 s (8 atoms, 512 k-points, light settings) to 21 s (16 atoms, 256 k-points, light settings) on 16 vCPUs, summing to 50 s.", "r²SCAN single point with band energies (4 atoms, 16×16×16 k-mesh, bands at 145 k-points, spin-polarised): 10 s on 4 vCPUs (AMD EPYC).", "r²SCAN single point with density of states (4 atoms, 14×14×14 k-mesh, spin-polarised): 7 s on 4 vCPUs (AMD EPYC).", "r²SCAN+SOC single point with density of states (4 atoms, 14×14×14 k-mesh): 20 s on 16 vCPUs (Intel Xeon).", "Together these used 49 vCPU-minutes."]}}